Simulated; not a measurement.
{"formula": "ZnCoON", "space_group": "P4/nmm", "property": "phonon spectrum", "method": {"name": "harmonic phonons by finite displacements in r²SCAN", "program": "The DFT code for the forces and phonopy 4.13 for the dynamical matrices, with our own scripts for the force constants, their interpolation and the sums", "known_error": "In our tests of r²SCAN on magnetic insulators, mostly with a U, the highest optical frequency at Γ, without any longitudinal shift, was typically 1% from the measured one and at worst 35% (17 crystals), and the entropy, which lacks the spins' part, up to 22% too low (4). Those tests had phonopy's usual interpolation, and not this one, which hasn't been tested against measurement. It's least sure for the softest sound waves, which it can make too stiff or too soft, and so for the displacements, above all in layers, chains or molecules."}, "notes": ["The force constants are from frozen waves at 6 distinct wavevectors, on a superlattice that is at least 7 Å across.", "Its magnetic state has less symmetry than its space group, as has any distortion that comes with it, which can split modes, and where it makes two kinds of one named point, the softer is listed.", "The LO–TO splitting is from Born charges and ε∞ found by perturbation theory with PBEsol+U, on the crystal as relaxed in PBEsol+U, with a U of 3.32 eV on Co, so the longitudinal modes and the highest frequency are less sure than the rest.", "On a superlattice under 10 Å across the displacements may be off by 5% or more, since it has few of the long waves on which they rest.", "The sums over the modes are given whether or not the crystal survives to each temperature, and leave out anharmonicity, thermal expansion and the spins' part.", "An instability between the calculated wavevectors could be missed, as could a weak one to a uniform strain.", "The Debye temperature is that of a Debye spectrum with the same mean frequency, and can lie far from the usual one, which rests on the sound waves.", "The remaining notes are on the crystal's structure and ground state.", "r²SCAN can choose the wrong magnetic order, or give one to a crystal that really has none."], "caution": "The crystal's structure or ground state is in some doubt; see the notes after the results.", "values": {"has_imaginary_modes": false, "highest_frequency_cm-1": 722, "optical_frequencies_at_gamma_cm-1": [78, 94, 94, 200, 203, 203, 242, 251, 255, 288, 401, 409, 410, 436, 456, 480, 491, 529, 549, 606, 722], "frequencies_at_zone_boundary_cm-1": {"Z": [59, 60, 68, 69, 80, 119, 143, 206, 208, 236, 245, 279, 285, 411, 413, 424, 435, 455, 482, 491, 527, 549, 686, 722], "R": [71, 71, 150, 150, 156, 156, 196, 196, 234, 234, 298, 298, 341, 341, 448, 448, 463, 463, 478, 478, 498, 498, 666, 666], "M": [77, 79, 146, 146, 177, 184, 200, 207, 302, 304, 313, 316, 319, 329, 332, 333, 412, 415, 524, 529, 568, 572, 653, 658], "A": [85, 85, 146, 146, 185, 192, 199, 203, 304, 305, 316, 317, 318, 320, 322, 328, 414, 420, 523, 528, 566, 574, 653, 661], "X": [91, 91, 150, 150, 156, 156, 197, 197, 230, 230, 295, 295, 345, 345, 443, 443, 450, 450, 480, 480, 510, 510, 664, 664]}, "dispersion_cm-1": {"(ζ, 0, 0)": {"ζ = 0": [0, 0, 0, 78, 94, 96, 200, 203, 203, 242, 251, 255, 288, 401, 409, 418, 447, 480, 491, 528, 529, 549, 606, 722], "ζ = 1/8*": [31, 46, 65, 87, 107, 115, 189, 199, 220, 242, 257, 257, 291, 396, 413, 421, 449, 476, 487, 524, 527, 544, 612, 716], "ζ = 1/4*": [60, 78, 87, 135, 138, 149, 174, 189, 235, 238, 266, 275, 302, 383, 423, 428, 454, 467, 477, 513, 522, 530, 627, 702], "ζ = 3/8*": [82, 86, 121, 156, 161, 168, 172, 195, 219, 245, 283, 291, 321, 365, 434, 437, 455, 464, 465, 497, 515, 515, 645, 683], "ζ = 1/2": [91, 91, 150, 150, 156, 156, 197, 197, 230, 230, 295, 295, 345, 345, 443, 443, 450, 450, 480, 480, 510, 510, 664, 664]}, "(ζ, ζ, 0)": {"ζ = 0": [0, 0, 0, 78, 94, 96, 200, 203, 203, 242, 251, 255, 288, 401, 410, 414, 456, 480, 491, 524, 529, 549, 606, 722], "ζ = 1/8*": [32, 44, 84, 111, 112, 137, 181, 199, 227, 252, 253, 261, 292, 391, 411, 432, 444, 475, 481, 508, 530, 551, 617, 711], "ζ = 1/4*": [59, 82, 102, 144, 155, 174, 187, 218, 246, 259, 280, 284, 300, 362, 409, 413, 441, 447, 472, 499, 545, 558, 636, 686], "ζ = 3/8*": [74, 89, 130, 156, 161, 173, 196, 228, 280, 289, 305, 306, 318, 329, 366, 368, 411, 425, 511, 515, 561, 568, 651, 663], "ζ = 1/2": [77, 79, 146, 146, 177, 184, 200, 207, 302, 304, 313, 316, 319, 329, 332, 333, 412, 415, 524, 529, 568, 572, 653, 658]}, "(0, 0, ζ)": {"ζ = 0": [0, 0, 0, 78, 94, 94, 200, 203, 214, 242, 251, 255, 288, 409, 410, 427, 436, 456, 480, 491, 529, 549, 678, 722], "ζ = 1/8*": [17, 17, 34, 79, 92, 92, 201, 204, 205, 241, 251, 260, 287, 410, 410, 427, 436, 456, 480, 491, 529, 549, 679, 722], "ζ = 1/4*": [34, 34, 67, 79, 86, 86, 185, 203, 206, 239, 248, 270, 287, 411, 411, 425, 435, 455, 481, 491, 528, 549, 682, 722], "ζ = 3/8*": [49, 49, 77, 77, 80, 98, 161, 205, 207, 237, 246, 276, 286, 411, 412, 424, 435, 455, 482, 491, 527, 549, 685, 722], "ζ = 1/2": [59, 60, 68, 69, 80, 119, 143, 206, 208, 236, 245, 279, 285, 411, 413, 424, 435, 455, 482, 491, 527, 549, 686, 722]}}, "density_of_states": {"bin_width_cm-1": 40, "percent_of_modes": [0, 4, 8, 9, 8, 8, 6, 10, 4, 3, 9, 8, 8, 6, 1, 0, 6, 2, 0]}, "mean_frequency_cm-1": 331, "mean_frequency_by_element_cm-1": {"Zn": 170, "Co": 256, "O": 405, "N": 495}, "debye_temperature_of_the_mean_frequency_K": 636, "widest_gap_cm-1": 32, "branch_groups": [{"branches": 22, "range_cm-1": [0, 574], "kinetic_energy_percent": {"Zn": 27, "O": 27, "Co": 26, "N": 19}}, {"branches": 2, "range_cm-1": [606, 722], "kinetic_energy_percent": {"N": 88}}], "zero_point_energy_meV_per_atom": 61.6, "vibrational_free_energy_meV_per_atom": {"50 K": 61, "100 K": 60, "200 K": 50, "298 K": 33, "600 K": -58, "1000 K": -234}, "vibrational_entropy_J_per_K_mol_atoms": {"50 K": 1.4, "100 K": 5.2, "200 K": 13.5, "298 K": 20.7, "600 K": 35.9, "1000 K": 48.2}, "isochoric_heat_capacity_J_per_K_mol_atoms": {"50 K": 3.1, "100 K": 8.3, "200 K": 15.9, "298 K": 19.7, "600 K": 23.4, "1000 K": 24.4}, "isochoric_specific_heat_at_298_K_J_per_g_K": 0.511, "mean_on_site_force_constant_N_per_m": {"Zn": 145, "Co": 279, "O": 169, "N": 219}, "rms_displacement_along_one_axis_at_298_K_Å": {"Zn": 0.095, "Co": 0.07, "O": 0.083, "N": 0.08}, "rms_displacement_along_one_axis_at_0_K_Å": {"Zn": 0.045, "Co": 0.038, "O": 0.056, "N": 0.054}, "rms_displacement_by_axis_at_298_K_Å": {"Zn": {"c": 0.126, "perpendicular to c": 0.074}, "Co": {"c": 0.075, "perpendicular to c": 0.068}, "O": {"c": 0.1, "perpendicular to c": 0.074}, "N": {"c": 0.079, "perpendicular to c": 0.081}}}, "structure": {"origin_choice": 2, "cell": {"a": 3.719, "c": 6.844}, "sites": [["Zn", "2a", 0.75, 0.25, 0], ["Co", "2c", 0.25, 0.25, 0.3964], ["O", "2b", 0.75, 0.25, 0.5], ["N", "2c", 0.25, 0.25, 0.1281]], "relaxed_in": "r²SCAN", "starting_structure": "a calculated one from the Open Quantum Materials Database"}, "ground_state": {"method": "r²SCAN", "program": "dft", "energy_above_hull_meV_per_atom": 366, "magnetic_order": "antiferromagnetic", "kind_of_order_is_decided_in_this_method": false}, "notes_on_the_results": {"notes": ["For the interpolation, each force constant, apart from the dipoles' part, which is summed by Ewald's method, is shared among its pair's periodic images, with weights that fall as the seventh power of their distance, and the shares are then adjusted to meet Born and Huang's conditions of rotational invariance and zero stress. That leaves the modes at the superlattice's own wavevectors as they were calculated.", "The optical frequencies at Γ are without the shift of the longitudinal modes, which takes none above the highest.", "The zone's boundary is listed only where a wave doubles the cell. The softest mode there has 85% of its kinetic energy on Zn and 14% on N, and moves the atoms mostly perpendicular to c. Zn moves furthest.", "The forces are those of its calculated antiferromagnetic order at 0 K.", "The dispersion's lines are in the reciprocal axes of the conventional cell, and run from Γ up to the wave that doubles the primitive cell. A point with * is interpolated, which is least sure for the lowest branches, and can make a real mode imaginary, or an imaginary one real. At ζ = 0 the longitudinal modes have their shift for that direction. On a superlattice under 10 Å across, a low mode with * can be off by half or more, as one was in our test of HfVGe. The moments make some equivalent directions unlike. Each line is only one of those, and its indices don't say which.", "The remaining notes are on the crystal's structure and ground state.", "The magnetic order is undecided, since the states that were compared may fill their orbitals differently.", "Without a U, the gap in r²SCAN of a compound with moments on an open d shell can be several times too narrow."]}, "run_times": {"this_property": ["r²SCAN single point, 35 runs (spin-polarised): from 18 s (16 atoms, 256 k-points) to 82 s (32 atoms, 128 k-points) on 16 vCPUs, summing to 30 min.", "PBEsol+U single point, 6 runs (16 atoms, spin-polarised): from 8 s (54 k-points) to 22 s (256 k-points) on 4 vCPUs, summing to 77 s.", "PBEsol+U search for the lowest filling of the orbitals, 2 runs (16 atoms, 3×3×3 k-mesh, spin-polarised, light settings): 6 to 7 s each on 4 vCPUs (AMD EPYC).", "PBEsol+U relaxation (16 atoms, 96 k-points, spin-polarised, 7 steps): 12 s on 16 vCPUs (AMD EPYC).", "PBEsol+U single point with band energies (16 atoms, 200 k-points, bands at 140 k-points, spin-polarised): 21 s on 16 vCPUs (AMD EPYC).", "PBEsol+U single point with band energies (16 atoms, 200 k-points, bands at 16 k-points, spin-polarised): 21 s on 4 vCPUs (AMD EPYC).", "PBEsol+U DFPT permittivity and Born charges with their ground state (16 atoms, 200 k-points, further k-points of its own for the field's response, spin-polarised): 86 s on 16 vCPUs (Intel Xeon).", "phonopy, phonon spectrum and thermal properties from given force constants (8 atoms): 2 s on 4 vCPUs (AMD EPYC).", "phonopy, phonon spectrum and thermal properties from given force constants (8 atoms): 9 s on 1 vCPU (Intel Xeon).", "phonopy, phonon density of states from given force constants (8 atoms): 3 s on 1 vCPU (Intel Xeon).", "phonopy, phonon dispersion from given force constants (8 atoms): 1 s on 1 vCPU (Intel Xeon).", "Together these used 8.6 vCPU-hours."]}}